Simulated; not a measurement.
{"formula": "KBeGaAs2", "space_group": "C2/m", "property": "effective masses", "method": {"name": "r²SCAN without spin–orbit coupling or phonons, as the bare bands' conductivity masses, averaged over each edge's carriers at 300 K", "program": "The DFT code and BoltzTraP2 26.3.1", "known_error": "In our tests against HSE06 with spin–orbit coupling, r²SCAN's mean masses were 8% off for the electrons of 12 semiconductors and 13% off for the holes of nine, which were mostly too light."}, "notes": ["A carrier's mass is the harmonic mean over directions.", "The distance to the next band is the least at one k-point, among the states within 0.1 eV of the edge.", "Coordinates of k are in the reciprocal axes of the conventional cell.", "The remaining notes are on the crystal's structure and ground state.", "The gap in r²SCAN is typically 20 to 30% too narrow, by our tests."], "caution": "Some of these results are doubtful; see the notes after them.", "values": {"electron_mass_mₑ": 0.28, "electron_masses_by_direction_mₑ": {"along b": 0.12, "along [101]": 0.69, "at 17° from [10−1]": 1.1}, "electron_density_of_states_mass_mₑ": 0.44, "effective_density_of_conduction_states_at_300_K_per_cm3": 7.2e+18, "conduction_bottom_at": "Γ", "distance_to_the_next_conduction_band_eV": 0.07, "hole_mass_mₑ": 0.52, "hole_masses_by_direction_mₑ": {"along b": 0.19, "at 2° from a": 2.5, "at 2° from the normal to the ab plane": 23}, "hole_density_of_states_mass_mₑ": 1.9, "effective_density_of_valence_states_at_300_K_per_cm3": 6.6e+19, "valence_top_at": "zone-boundary point k = (0, 0, 0.5)", "distance_to_the_next_valence_band_eV": 0.0}, "structure": {"cell": {"a": 12.564, "b": 3.948, "c": 9.482, "beta": 96.81}, "sites": [["K", "4i", 0.1528, 0, 0.1609], ["Be", "4i", 0.1775, 0, 0.5718], ["Ga", "4i", 0.4507, 0, 0.3217], ["As", "4i", 0.1242, 0, 0.8033], ["As", "4i", 0.3644, 0, 0.5562]], "relaxed_in": "r²SCAN", "starting_structure": "a calculated one from the Alexandria database"}, "ground_state": {"method": "r²SCAN", "program": "dft", "energy_above_hull_meV_per_atom": 60, "magnetic_order": "none"}, "notes_on_the_results": {"notes": ["With spin–orbit coupling the valence top is at Γ, so the holes' masses may differ from these."]}, "run_times": {"this_property": ["r²SCAN single point with band energies, 2 runs (10 atoms, 48 k-points): 12 s (bands at 28 k-points) and 16 s (bands at 64 k-points) on 4 vCPUs (Intel Xeon).", "r²SCAN single point with band energies, 4 runs (10 atoms, 48 k-points): from 9 s (bands at 256 k-points) to 13 s (bands at 290 k-points) on 16 vCPUs (Intel Xeon), summing to 46 s.", "BoltzTraP2, band interpolation and Boltzmann transport (10 atoms, 4 bands, 606 irreducible k-points): 40 s on 4 vCPUs (AMD EPYC).", "Together these used 17 vCPU-minutes."]}}